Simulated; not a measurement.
{"formula": "NaLiRuCl6", "space_group": "P-31c", "property": "effective masses", "method": {"name": "r²SCAN without spin–orbit coupling or phonons, as the bare bands' conductivity masses, averaged over each edge's carriers at 300 K", "program": "The DFT code and BoltzTraP2 26.3.1"}, "notes": ["A carrier's mass is the harmonic mean over directions.", "The distance to the next band is the least at one k-point, among the states within 0.1 eV of the edge.", "The masses are averaged over magnetic domains.", "The moments are held in their order, which a real crystal may have lost at 300 K. Another order, even of nearly the same energy, can halve or double a heavy mass.", "The remaining notes are on the crystal's structure and ground state.", "r²SCAN can choose the wrong magnetic order, or give one to a crystal that really has none."], "caution": "Some of these results are doubtful; see the notes after them.", "values": {"electron_mass_mₑ": 17, "electron_masses_by_direction_mₑ": {"in the ab plane": 20, "along c": 14}, "electron_density_of_states_mass_mₑ": 11, "effective_density_of_conduction_states_at_300_K_per_cm3": 9.4e+20, "distance_to_the_next_conduction_band_of_its_spin_eV": 0.0, "hole_mass_mₑ": 12, "hole_masses_by_direction_mₑ": {"in the ab plane": 12, "along c": 11}, "hole_density_of_states_mass_mₑ": 7.0, "effective_density_of_valence_states_at_300_K_per_cm3": 4.6e+20, "distance_to_the_next_valence_band_of_its_spin_eV": 0.0}, "structure": {"cell": {"a": 6.315, "c": 11.975}, "sites": [["Na", "2b", 0, 0, 0], ["Li", "2c", "1/3", "2/3", 0.25], ["Ru", "2d", "2/3", "1/3", 0.25], ["Cl", "12i", 0.0233, 0.3717, 0.6373]], "relaxed_in": "r²SCAN", "starting_structure": "a calculated one from the Alexandria database"}, "ground_state": {"method": "r²SCAN", "program": "dft", "energy_above_hull_meV_per_atom": 15, "magnetic_order": "antiferromagnetic"}, "notes_on_the_results": {"notes": ["The gap of these bands, 0.43 eV, is well under HSE06's, 1.74, so their edges may be other states than the real ones, or have other shapes.", "The magnetic cell is twice as large as the crystal's primitive cell. That folds the bands, so the next band can be the same one, brought from another wavevector.", "The remaining notes are on the crystal's structure and ground state.", "A distortion to a lower symmetry strains the crystal by up to 0.3% and shifts atoms by up to 0.02 Å, which is averaged out in the structure that is given.", "Without a U, the gap in r²SCAN of a compound with moments on an open d shell can be several times too narrow.", "The ground state leaves out spin–orbit coupling, which is strong on Ru, and can change or remove the moments, and with them the order and any gap."], "on_the_method": {"known_error": "We have no test on magnets or on bands as narrow as its electrons' and holes', whose masses depend strongly on the functional, and whose real carriers often hop as small polarons."}}, "run_times": {"this_property": ["r²SCAN single point with band energies, 4 runs (36 atoms, 54 k-points, spin-polarised): from 2.5 min (bands at 37 k-points) to 7.4 min (bands at 320 k-points) on 16 vCPUs (Intel Xeon), summing to 20 min.", "BoltzTraP2, band interpolation and Boltzmann transport (36 atoms, 12 bands, 206 irreducible k-points): 4 s on 4 vCPUs (AMD EPYC).", "Together these used 5.2 vCPU-hours."]}}